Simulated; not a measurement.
{"formula": "C10H16O4", "space_group": "P-1", "property": "electric field gradients and quadrupole couplings", "method": {"name": "r²SCAN+rVV10", "program": "dft", "known_error": "In our tests on 74 crystals, 83 quadrupole couplings of various elements lay typically 10% from the measured ones, and within 25% four times in five, though small ones can be far off."}, "notes": ["The gradients are for atoms at rest. Vzz is the tensor's principal value of largest size. A coupling is the size of eQVzz/h, for the isotope's tabulated quadrupole moment Q (Stone, IAEA, INDC(NDS)-0833, 2021). A site's number counts its element's sites in the structure's order.", "Our tests had no ²H. Where water or a CH₃, NH₃ or NH₄ group turns, a measured coupling is an average, and can be far smaller.", "The remaining notes are on the crystal's structure and ground state.", "In a crystal of molecules, the gap in r²SCAN+rVV10 was typically 35 to 45% narrower than by G₀W₀ in our tests."], "caution": "Some of these results are doubtful; see the notes after them.", "structure": {"cell": {"a": 6.152, "b": 6.826, "c": 11.084, "alpha": 96.22, "beta": 102.55, "gamma": 99.95}, "sites": [["C", "2i", 0.0257, 0.4574, 0.3326], ["C", "2i", 0.1286, 0.2813, 0.2899], ["C", "2i", 0.1687, 0.7469, 0.1563], ["C", "2i", 0.2066, 0.6492, 0.3762], ["C", "2i", 0.2582, 0.3275, 0.1898], ["C", "2i", 0.2993, 0.7634, 0.0528], ["C", "2i", 0.3268, 0.6998, 0.2726], ["C", "2i", 0.4332, 0.5213, 0.2372], ["C", "2i", 0.4548, 0.2394, 0.8883], ["C", "2i", 0.477, 0.1172, 0.6831], ["H", "2i", -0.0061, 0.1474, 0.2565], ["H", "2i", 0.047, 0.2057, 0.605], ["H", "2i", 0.0521, 0.579, 0.5908], ["H", "2i", 0.0137, 0.6314, 0.1256], ["H", "2i", 0.1092, 0.5184, 0.7432], ["H", "2i", 0.1158, 0.8872, 0.182], ["H", "2i", 0.1419, 0.3411, 0.1024], ["H", "2i", 0.2456, 0.2483, 0.3712], ["H", "2i", 0.2485, 0.022, 0.5243], ["H", "2i", 0.2372, 0.6374, 0.9764], ["H", "2i", 0.3364, 0.6256, 0.4555], ["H", "2i", 0.3464, 0.2064, 0.1688], ["H", "2i", 0.29, 0.9014, 0.0121], ["H", "2i", 0.343, 0.2134, 0.9513], ["H", "2i", 0.4467, 0.501, 0.6788], ["H", "2i", 0.4613, 1.019, 0.3426], ["O", "2i", 0.1189, 0.8166, 0.4202], ["O", "2i", 0.3171, 0.1508, 0.5805], ["O", "2i", 0.3701, 0.0828, 0.7839], ["O", "2i", 0.4347, 0.4284, 0.8519]], "relaxed_in": "r²SCAN+rVV10", "starting_structure": "a measured one from the Crystallography Open Database"}, "values": {"sites": {"C1": {"Vzz_1e21_V_per_m2": -0.7, "asymmetry": 0.68}, "C2": {"Vzz_1e21_V_per_m2": -0.84, "asymmetry": 0.93}, "C3": {"Vzz_1e21_V_per_m2": -0.84, "asymmetry": 0.65}, "C4": {"Vzz_1e21_V_per_m2": 3.83, "asymmetry": 0.22}, "C5": {"Vzz_1e21_V_per_m2": -0.32, "asymmetry": 0.62}, "C6": {"Vzz_1e21_V_per_m2": -0.67, "asymmetry": 0.74}, "C7": {"Vzz_1e21_V_per_m2": -0.31, "asymmetry": 0.39}, "C8": {"Vzz_1e21_V_per_m2": 3.84, "asymmetry": 0.16}, "C9": {"Vzz_1e21_V_per_m2": -3.87, "asymmetry": 0.83}, "C10": {"Vzz_1e21_V_per_m2": -3.66, "asymmetry": 0.76}, "H1": {"Vzz_1e21_V_per_m2": 2.7, "asymmetry": 0.03, "isotope": "2H", "quadrupole_coupling_size_MHz": 0.186, "highest_NQR_line_MHz": 0.141}, "H2": {"Vzz_1e21_V_per_m2": 3.51, "asymmetry": 0.17, "isotope": "2H", "quadrupole_coupling_size_MHz": 0.243, "highest_NQR_line_MHz": 0.192}, "H3": {"Vzz_1e21_V_per_m2": 2.76, "asymmetry": 0.02, "isotope": "2H", "quadrupole_coupling_size_MHz": 0.191, "highest_NQR_line_MHz": 0.144}, "H4": {"Vzz_1e21_V_per_m2": 2.8, "asymmetry": 0.03, "isotope": "2H", "quadrupole_coupling_size_MHz": 0.193, "highest_NQR_line_MHz": 0.146}, "H5": {"Vzz_1e21_V_per_m2": 2.63, "asymmetry": 0.01, "isotope": "2H", "quadrupole_coupling_size_MHz": 0.182, "highest_NQR_line_MHz": 0.137}, "H6": {"Vzz_1e21_V_per_m2": 2.75, "asymmetry": 0.01, "isotope": "2H", "quadrupole_coupling_size_MHz": 0.19, "highest_NQR_line_MHz": 0.143}, "H7": {"Vzz_1e21_V_per_m2": 2.75, "asymmetry": 0.01, "isotope": "2H", "quadrupole_coupling_size_MHz": 0.19, "highest_NQR_line_MHz": 0.143}, "H8": {"Vzz_1e21_V_per_m2": 2.68, "asymmetry": 0.03, "isotope": "2H", "quadrupole_coupling_size_MHz": 0.185, "highest_NQR_line_MHz": 0.14}, "H9": {"Vzz_1e21_V_per_m2": 3.0, "asymmetry": 0.17, "isotope": "2H", "quadrupole_coupling_size_MHz": 0.207, "highest_NQR_line_MHz": 0.164}, "H10": {"Vzz_1e21_V_per_m2": 2.77, "asymmetry": 0.01, "isotope": "2H", "quadrupole_coupling_size_MHz": 0.191, "highest_NQR_line_MHz": 0.144}, "H11": {"Vzz_1e21_V_per_m2": 2.58, "asymmetry": 0.08, "isotope": "2H", "quadrupole_coupling_size_MHz": 0.178, "highest_NQR_line_MHz": 0.137}, "H12": {"Vzz_1e21_V_per_m2": 2.71, "asymmetry": 0.0, "isotope": "2H", "quadrupole_coupling_size_MHz": 0.187, "highest_NQR_line_MHz": 0.141}, "H13": {"Vzz_1e21_V_per_m2": 2.8, "asymmetry": 0.02, "isotope": "2H", "quadrupole_coupling_size_MHz": 0.193, "highest_NQR_line_MHz": 0.146}, "H14": {"Vzz_1e21_V_per_m2": 2.71, "asymmetry": 0.04, "isotope": "2H", "quadrupole_coupling_size_MHz": 0.187, "highest_NQR_line_MHz": 0.142}, "H15": {"Vzz_1e21_V_per_m2": 2.57, "asymmetry": 0.06, "isotope": "2H", "quadrupole_coupling_size_MHz": 0.178, "highest_NQR_line_MHz": 0.136}, "H16": {"Vzz_1e21_V_per_m2": 2.59, "asymmetry": 0.05, "isotope": "2H", "quadrupole_coupling_size_MHz": 0.179, "highest_NQR_line_MHz": 0.136}, "O1": {"Vzz_1e21_V_per_m2": -16.6, "asymmetry": 0.91, "Vzz_axis": "at 88° to the line to its nearest atom, an H", "isotope": "17O", "quadrupole_coupling_size_MHz": 10.2, "highest_NQR_line_MHz": 2.75}, "O2": {"Vzz_1e21_V_per_m2": 14.7, "asymmetry": 0.88, "Vzz_axis": "at 47° to the line to its nearest atom, an H", "isotope": "17O", "quadrupole_coupling_size_MHz": 9.11, "highest_NQR_line_MHz": 2.46}, "O3": {"Vzz_1e21_V_per_m2": -17.2, "asymmetry": 0.99, "isotope": "17O", "quadrupole_coupling_size_MHz": 10.6, "highest_NQR_line_MHz": 2.82}, "O4": {"Vzz_1e21_V_per_m2": -18.1, "asymmetry": 0.94, "Vzz_axis": "at 90° to its shortest bond (to C)", "isotope": "17O", "quadrupole_coupling_size_MHz": 11.2, "highest_NQR_line_MHz": 3.0}}}, "ground_state": {"method": "r²SCAN+rVV10", "program": "dft", "energy_above_hull_meV_per_atom": 154, "magnetic_order": "none"}, "notes_on_the_results": {"notes": ["By Löwdin's projections, O1's p orbital along the axis of Vzz holds 1.93 electrons, and the two across it 1.50 each on average; O3's p orbital along the axis of Vzz holds 1.87 electrons, and the two across it 1.44 each on average; O4's p orbital along the axis of Vzz holds 1.88 electrons, and the two across it 1.44 each on average. These counts move charge from anions to cations, so they compare only between sites with like neighbours, and to about 0.03 electron. In our tests such counts followed large changes of a gradient, but not always those of about 10%.", "Where the asymmetry is near 1, Vzz's sign and axis say little.", "The remaining notes are on the crystal's structure and ground state.", "Its volume ends 7% smaller than in the measured structure from which it began. The calculation leaves out thermal and zero-point expansion."]}, "run_times": {"this_property": ["r²SCAN+rVV10 single point with electric field gradients (60 atoms, 108 k-points): 26 s on 16 vCPUs (AMD EPYC).", "r²SCAN+rVV10 single point (60 atoms, 108 k-points): 37 s on 16 vCPUs (AMD EPYC).", "Together these used 17 vCPU-minutes."]}}